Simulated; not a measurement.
{"material": "amorphous Si₇₃Al₂₇ oxynitride with 58% N", "family": "silicate glasses and oxynitrides", "design": {"base": "Si", "second": "Al", "second_percent": 27, "third": null, "third_percent": 0, "fourth": null, "fourth_percent": 0, "nitrogen": 58}, "nominal_atomic_percent": {"Al": 11.04, "N": 34.29, "O": 24.83, "Si": 29.85}, "method": "One cell of this glass, which learned potentials quenched from the melt and DFT then relaxed. One cell's values scatter about the glass's. Springs kept the hot anions from pairing. So fast a quench leaves more disorder than a real glass has, and the composition may really crystallise or unmix. VASP then calculated the cells in r²SCAN+rVV10 at one k-point, without spin. A learned potential proposes how the ions follow a strain or a field, and directions in which it slides are pinned. That can leave one cell's modulus a fifth too high. The moduli are Voigt's averages, an upper bound. Neighbours are counted within 1.32 times the cation's usual distance to its three nearest anions, and their means are over the cations. The mean bond length averages each kind of bond's median. The formation energy is from the elements' crystals and molecules, with no correction. The electrons' responses are plain r²SCAN's. The spectrum is of independent electrons on a finer mesh, with the empty bands raised by HSE06's shift. Tauc's line is fitted where α is 30,000 to 200,000 per cm, and no gap is given where it ends well below the cells' lowest transitions. The index is at 633 nm, from ε∞ in a finite field, with that spectrum's dispersion.", "check_against_measurements": {"summary": "Against measurements on dense films and bulk glasses of oxides and oxynitrides, this method's mean error, and its root-mean-square error in a change, were: density 1% low and 5% (45 cases); Young's modulus 18% low and 21% (29 cases); index 1% high and 3% (34 cases); dielectric constant κ 3% low and 37% (76 cases); Tauc gap 13% low and 23% (31 cases, and 1 with no value). Over amorphous materials of all sorts, they were 1% high and 2% for 50 bond lengths, and 1% high and 13% for 53 coordination numbers. No formation energy or thermal conductivity was compared.", "properties": {"density": {"bar": "met", "least_change_taken_as_resolved": "12%"}, "Young's modulus": {"bar": "missed, with an error in a change of 21% (23% among films), against a bar of 11% and 64% for predicting no change", "least_change_taken_as_resolved": "26%"}, "refractive index": {"bar": "missed, with an error in a change of 4.1% among films, against a bar of 3.5% and 19% for predicting no change", "least_change_taken_as_resolved": "7%"}, "dielectric constant κ": {"bar": "missed, with an error in a change of 37% (45% among films), against a bar of 15% and 90% for predicting no change", "least_change_taken_as_resolved": "45%"}, "Tauc gap": {"bar": "missed, with an error in a change of 23%, against a bar of 9% and 39% for predicting no change", "least_change_taken_as_resolved": "26%"}, "mean bond length": {"bar": "missed, with an error in a change of 2.7% among films, against a bar of 2% and 22% for predicting no change", "least_change_taken_as_resolved": "4%"}, "mean coordination number": {"bar": "missed, with an error in a change of 13% (15% among films), against a bar of 10% and 69% for predicting no change", "least_change_taken_as_resolved": "17%"}}}, "atoms_in_the_cell": {"Al": 11, "N": 35, "O": 26, "Si": 31}, "density_g_per_cm3": 2.95, "youngs_modulus_gpa": 164.881, "mean_coordination": 4.024, "mean_bond_length_angstrom": 1.743, "formation_energy_ev_per_atom": -1.831, "bulk_modulus_gpa": 109.478, "shear_modulus_gpa": 66.006, "failures": [], "structure_from_the_learned_potential": {"cubic_cell_side_angstrom": 10.544, "positions_angstrom": {"Al": [[2.706, 4.787, 0.876], [7.252, 1.334, 2.486], [6.809, 8.091, 9.704], [3.901, 1.537, 9.757], [3.262, 2.876, 4.407], [8.144, 3.723, 2.104], [0.983, 3.893, 2.769], [0.307, 9.512, 9.594], [9.408, 3.25, 4.633], [9.754, 7.354, 10.518], [3.108, 0.653, 1.938]], "N": [[4.086, 10.24, 9.305], [3.792, 2.028, 1.036], [2.7, 6.26, 7.694], [3.845, 9.637, 1.367], [6.524, 9.151, 8.174], [5.349, 2.582, 9.106], [7.707, 2.789, 3.687], [2.769, 7.266, 4.638], [6.587, 2.733, 1.276], [6.297, 3.207, 6.183], [2.399, 5.078, 2.705], [1.308, 2.569, 3.941], [9.78, 4.769, 9.06], [0.35, 10.292, 2.997], [6.098, 10.518, 2.821], [9.853, 9.528, 5.48], [8.659, 9.101, 2.806], [8.427, 0.68, 7.243], [10.512, 7.338, 3.773], [9.162, 3.739, 6.423], [3.887, 1.916, 5.914], [10.467, 2.096, 8.612], [4.896, 3.314, 3.44], [9.797, 4.51, 3.24], [4.476, 9.592, 4.943], [8.221, 6.997, 9.737], [1.632, 0.112, 10.406], [7.161, 10.313, 5.382], [6.507, 8.432, 0.997], [7.022, 5.141, 4.866], [4.503, 4.513, 0.555], [6.509, 7.954, 3.937], [5.06, 6.913, 6.124], [1.748, 0.105, 5.348], [0.925, 10.224, 7.973]], "O": [[4.885, 4.968, 8.239], [10.308, 6.06, 1.11], [10.182, 8.908, 0.737], [6.932, 4.675, 9.85], [9.733, 1.428, 4.845], [1.096, 8.101, 6.333], [3.103, 4.64, 5.33], [4.976, 7.476, 8.885], [9.104, 3.779, 0.733], [5.595, 0.713, 7.337], [9.279, 10.314, 9.59], [8.78, 0.94, 1.63], [1.266, 3.899, 7.325], [0.814, 5.677, 5.654], [4.85, 5.988, 3.617], [3.633, 8.793, 7.151], [8.171, 6.524, 2.365], [7.945, 2.014, 9.451], [7.548, 5.535, 7.55], [1.798, 5.59, 10.123], [3.329, 1.057, 3.614], [0.416, 7.634, 9.204], [6.19, 0.403, 0.202], [2.632, 2.052, 8.698], [2.708, 8.019, 9.972], [1.093, 3.729, 0.927]], "Si": [[3.018, 9.568, 10.405], [7.574, 4.424, 6.388], [6.587, 1.905, 10.256], [9.721, 6.136, 2.779], [0.808, 9.693, 6.417], [10.389, 4.522, 0.161], [6.069, 9.62, 4.266], [3.445, 0.429, 5.147], [1.363, 1.103, 8.836], [8.779, 0.273, 5.649], [10.259, 3.623, 7.798], [8.142, 5.473, 9.074], [1.91, 6.876, 9.153], [9.979, 8.981, 3.859], [3.91, 8.142, 5.652], [4.467, 6.418, 7.692], [3.294, 5.767, 3.935], [5.563, 9.851, 1.323], [4.899, 3.165, 1.682], [0.765, 0.972, 4.183], [4.794, 9.145, 8.293], [9.617, 10.12, 1.78], [6.939, 10.39, 7.13], [1.118, 7.134, 5.046], [2.017, 5.093, 6.584], [5.177, 2.224, 7.001], [6.292, 3.542, 4.422], [5.985, 6.492, 4.701], [7.38, 8.001, 2.433], [5.364, 4.28, 9.635], [9.076, 1.106, 8.744]]}}, "structure_relaxed_by_dft": {"cubic_cell_side_angstrom": 10.529, "positions_angstrom": {"Al": [[2.696, 4.786, 0.868], [7.248, 1.335, 2.469], [6.778, 8.059, 9.678], [3.888, 1.542, 9.761], [3.268, 2.869, 4.411], [8.134, 3.733, 2.119], [0.986, 3.883, 2.766], [0.301, 9.492, 9.576], [9.384, 3.246, 4.636], [9.745, 7.338, 10.502], [3.122, 0.652, 1.96]], "N": [[4.075, 10.234, 9.303], [3.788, 2.03, 1.047], [2.7, 6.263, 7.667], [3.832, 9.623, 1.37], [6.515, 9.129, 8.154], [5.333, 2.586, 9.088], [7.692, 2.773, 3.685], [2.766, 7.251, 4.63], [6.581, 2.74, 1.273], [6.28, 3.216, 6.19], [2.392, 5.073, 2.694], [1.326, 2.566, 3.941], [9.767, 4.77, 9.046], [0.35, 10.276, 2.986], [6.088, 10.512, 2.81], [9.834, 9.509, 5.462], [8.649, 9.077, 2.788], [8.427, 0.674, 7.223], [10.5, 7.317, 3.761], [9.146, 3.735, 6.422], [3.883, 1.916, 5.934], [10.45, 2.096, 8.605], [4.887, 3.311, 3.442], [9.773, 4.487, 3.233], [4.473, 9.583, 4.952], [8.207, 6.991, 9.723], [1.615, 0.114, 10.395], [7.15, 10.311, 5.365], [6.492, 8.419, 0.986], [7.019, 5.134, 4.856], [4.497, 4.517, 0.56], [6.495, 7.95, 3.921], [5.06, 6.907, 6.116], [1.745, 0.095, 5.343], [0.926, 10.209, 7.962]], "O": [[4.868, 4.959, 8.223], [10.29, 6.041, 1.103], [10.171, 8.889, 0.727], [6.918, 4.665, 9.821], [9.728, 1.43, 4.824], [1.083, 8.082, 6.325], [3.111, 4.629, 5.316], [4.975, 7.465, 8.888], [9.081, 3.752, 0.735], [5.609, 0.718, 7.344], [9.257, 10.294, 9.574], [8.772, 0.941, 1.619], [1.273, 3.886, 7.315], [0.82, 5.652, 5.636], [4.853, 5.979, 3.608], [3.624, 8.779, 7.148], [8.153, 6.498, 2.357], [7.918, 2.014, 9.412], [7.536, 5.551, 7.535], [1.8, 5.577, 10.093], [3.334, 1.059, 3.631], [0.411, 7.623, 9.179], [6.183, 0.409, 0.201], [2.623, 2.057, 8.702], [2.702, 8.007, 9.96], [1.092, 3.721, 0.925]], "Si": [[2.998, 9.556, 10.399], [7.562, 4.43, 6.384], [6.574, 1.912, 10.239], [9.707, 6.115, 2.77], [0.796, 9.673, 6.408], [10.362, 4.496, 0.155], [6.057, 9.614, 4.253], [3.441, 0.432, 5.168], [1.353, 1.102, 8.835], [8.77, 0.272, 5.629], [10.246, 3.622, 7.788], [8.132, 5.473, 9.06], [1.906, 6.869, 9.129], [9.966, 8.962, 3.846], [3.899, 8.13, 5.643], [4.465, 6.418, 7.679], [3.295, 5.761, 3.915], [5.553, 9.833, 1.319], [4.896, 3.174, 1.686], [0.783, 0.967, 4.17], [4.787, 9.15, 8.282], [9.61, 10.103, 1.771], [6.938, 10.367, 7.112], [1.114, 7.115, 5.036], [2.028, 5.077, 6.571], [5.175, 2.23, 7.022], [6.282, 3.531, 4.423], [5.987, 6.489, 4.689], [7.364, 7.981, 2.416], [5.346, 4.283, 9.625], [9.062, 1.106, 8.726]]}}, "run_times": ["melt and quench on the learned potential PET-MAD-S 1.6, 6 runs (98 to 103 atoms): 7,453 to 8,297 s each on 4 vCPUs (AMD EPYC).", "r²SCAN+rVV10 relaxation in VASP, 6 runs (98 to 103 atoms): 202 to 392 s each on 16 vCPUs (AMD EPYC, Intel Xeon).", "r²SCAN response to a field in VASP, 4 runs (98 to 103 atoms): 338 to 570 s each on 16 vCPUs (Intel Xeon).", "r²SCAN+rVV10 force constants in VASP, 4 runs (98 to 103 atoms): 331 to 729 s each on 16 vCPUs (AMD EPYC, Intel Xeon).", "r²SCAN+rVV10 elastic constants in VASP, 6 runs (98 to 103 atoms): 512 to 833 s each on 16 vCPUs (AMD EPYC).", "HSE06 levels in VASP, 4 runs (98 to 103 atoms): 71 to 94 s each on 16 vCPUs (Intel Xeon).", "r²SCAN optical spectrum in VASP, 4 runs (98 to 103 atoms): 289 to 490 s each on 16 vCPUs (AMD EPYC, Intel Xeon)."]}